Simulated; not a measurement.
{"formula": "NbFePd6", "space_group": "P4/mmm", "property": "magnetic moments under pressure", "method": {"name": "r²SCAN, from cells of slightly less and more volume with the shape and atoms relaxed, at 0 K", "program": "dft", "known_error": "In our tests of r²SCAN on three strongly magnetic metals, the net moment's fall with pressure was within 12% of the measured one in two of them, but three times too small in YFe₂, and in 29 crystals whose d ln m/d ln V was 1 or more, another meta-GGA found no magnetic order in half, and typically differed by a factor of two in the rest."}, "notes": ["The remaining notes are on the crystal's structure and ground state.", "r²SCAN can give a metal moments that are too large, or that the real one lacks, and can choose the wrong order."], "caution": "Some of these results are doubtful; see the notes after them.", "structure": {"cell": {"a": 3.912, "c": 7.767}, "sites": [["Nb", "1a", 0, 0, 0], ["Fe", "1b", 0, 0, 0.5], ["Pd", "1c", 0.5, 0.5, 0], ["Pd", "1d", 0.5, 0.5, 0.5], ["Pd", "4i", 0, 0.5, 0.249]], "relaxed_in": "r²SCAN", "starting_structure": "a calculated one from the Alexandria database"}, "values": {"log_moment_slope_with_log_volume": 0.21, "hydrostatic_bulk_modulus_GPa": 196}, "ground_state": {"method": "r²SCAN", "program": "dft", "energy_above_hull_meV_per_atom": 0, "magnetic_order": "antiferromagnetic"}, "notes_on_the_results": {"notes": ["With 2% less and more volume (steps of 0.02 in ln V), and the shape and atoms relaxed, in the same magnetic order, the pressure changes by +4.12 and −3.70 GPa, which is a bulk modulus of 196 GPa. Each 1% of volume changes a by 0.33% and c by 0.34%.", "The integral of the spin density's size, which is 0.51 μB per atom, changes by −0.44% when squeezed and by +0.39% when stretched, so d ln m/d ln V is 0.21.", "Its elastic constants didn't settle whether the structure is mechanically stable, and these results are for it with its symmetry kept.", "The remaining notes are on the crystal's structure and ground state.", "In its magnetic order, a distortion strains the crystal by up to 0.3%, which is averaged out in the structure that is given."]}, "run_times": {"this_property": ["r²SCAN relaxation in a fixed cell, 6 runs (16 atoms, 400 k-points, spin-polarised): from 66 s to 79 s (both of those: 3 steps) on 16 vCPUs (AMD EPYC), summing to 7.1 min."]}}